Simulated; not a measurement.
{"formula": "Li8Nd7Ge10", "space_group": "Cmmm", "property": "relaxed structure and formation energy", "method": {"name": "r²SCAN", "program": "our DFT code", "known_error": "On compounds of trivalent lanthanides with 4f in the core in our tests, it missed measured volumes by 1.5% and five formation enthalpies by 0.1 eV per atom on average. Its competing phases and elements may have used any of our builds. Put on one zero, their energies agreed within 0.13 meV per atom in nine of ten, but about one magnetic run in fifty ended in another state."}, "notes": ["A learned potential took the relaxation's first steps, and DFT finished it. No distortion of lower symmetry was looked for, except any that an order of spins or orbitals brings, so the crystal may be unstable against one.", "The hull is built from a list of measured and predicted phases of these elements, in the same method. Most of those were relaxed by a learned potential and then loosely by DFT, which in a few left the potential's cell as it was.", "The states at the Fermi level are averaged over about 0.1 eV.", "A label such as Li1 counts that element's sites, in the structure's order.", "The formation energy is relative to bcc Li, double hcp Nd and diamond Ge.", "Our list of phases has no other structure of this formula, so none was compared.", "Nd is calculated as trivalent, with its 4f electrons held in the core, so their moment and levels are left out. Its PAW file is pslibrary's, regenerated with an added f projector that was set by agreement with VASP.", "Holding 4f in the core leaves false steps in formation energy from one lanthanide to the next. The energy above the hull mostly cancels these steps. A frozen 4f shell overstates the lanthanides' contraction."], "values": {"formation_energy_eV_per_atom": -0.777, "energy_above_hull_meV_per_atom": 0, "band_gap_eV": 0.0, "states_at_fermi_level_per_eV_per_atom": 0.15, "unenhanced_sommerfeld_coefficient_mJ_per_K2_per_mol_of_atoms": 0.36, "density_g_per_cm3": 5.82, "volume_Å3_per_atom": 20.44, "magnetic_order_without_4f_moments": "none", "dimensions_of_bonding": 3, "is_polar": false, "nearest_neighbours_Å": {"Ge–Ge": 2.49, "Li–Ge": 2.59, "Li–Li": 2.59, "Nd–Ge": 3.11, "Li–Nd": 3.13}, "neighbours": {"Li1": "4 Ge (1 at 2.59, 2 at 2.62 and 1 at 2.71 Å), 1 Li at 2.59 Å and 3 Nd at 3.14 Å", "Li2": "1 Li at 2.62 Å, 4 Ge (2 at 2.65, 1 at 2.66 and 1 at 2.74 Å) and 3 Nd (2 at 3.13 and 1 at 3.15 Å)", "Nd1": "6 Ge (4 at 3.11 and 2 at 3.14 Å)", "Nd2": "6 Li (4 at 3.13 and 2 at 3.14 Å), 6 Ge at 3.20 Å and 3 Nd (1 at 3.86 and 2 at 3.95 Å) [2 more Ge at 3.65 Å]", "Nd3": "6 Ge (4 at 3.14 and 2 at 3.15 Å) and 6 Li (4 at 3.14 and 2 at 3.15 Å) [2 more Ge at 3.63 Å]", "Nd4": "9 Ge (4 at 3.12, 1 at 3.14 and 4 at 3.32 Å)", "Ge1": "1 Ge at 2.53 Å, 2 Li at 2.66 Å and 6 Nd (2 at 3.11 and 4 at 3.20 Å)", "Ge2 and Ge3": "6 Li at 2.62 to 2.74 Å and 3 Nd at 3.14 to 3.20 Å [2 more Nd at 3.63 to 3.65 Å]", "Ge4": "2 Ge at 2.49 and 2.51 Å, 1 Li at 2.59 Å and 6 Nd (2 at 3.12, 2 at 3.14 and 2 at 3.32 Å)"}, "lowest_mixture_of_other_formulas": [{"formula": "Li12Nd11Ge16", "space_group": "Immm", "share_of_atoms": 0.78, "formation_energy_eV_per_atom": -0.782, "structure_is_by_analogy": true}, {"formula": "Li4Nd3Ge4", "space_group": "Immm", "share_of_atoms": 0.22, "formation_energy_eV_per_atom": -0.754, "structure_is_from": "the Materials Project"}], "energy_above_that_mixture_meV_per_atom": -1}, "measured": ["Measured at 200 K: a = 6.886 Å, b = 33.450 Å and c = 4.429 Å (Guo et al., Inorganic Chemistry, 2012; COD 4329500). The relaxed volume is 0.2% larger. In the measured cell, the relaxed fractional coordinates put every atom within 0.04 Å of its measured place.", "Measured: volume 20.40 Å³/atom (200 K, diffraction)."], "structure": {"cell": {"a": 6.894, "b": 33.477, "c": 4.429}, "sites": [["Li", "8p", 0.1882, 0.3568, 0], ["Li", "8q", 0.1904, 0.0753, 0.5], ["Nd", "2a", 0, 0, 0], ["Nd", "4i", 0, 0.4423, 0], ["Nd", "4j", 0, 0.1608, 0.5], ["Nd", "4j", 0, 0.2795, 0.5], ["Ge", "4h", 0.3163, 0, 0.5], ["Ge", "4i", 0, 0.0938, 0], ["Ge", "4j", 0, 0.3733, 0.5], ["Ge", "8p", 0.1818, 0.2156, 0]], "relaxed_in": "r²SCAN", "before_relaxation": {"source": "a measured one from the Crystallography Open Database", "space_group": "Cmmm", "cell": {"a": 6.886, "b": 33.45, "c": 4.429}, "sites": [["Li", "8p", 0.1871, 0.3564, 0], ["Li", "8q", 0.1911, 0.0743, 0.5], ["Nd", "2a", 0, 0, 0], ["Nd", "4i", 0, 0.4425, 0], ["Nd", "4j", 0, 0.1608, 0.5], ["Nd", "4j", 0, 0.279, 0.5], ["Ge", "4h", 0.3159, 0, 0.5], ["Ge", "4i", 0, 0.094, 0], ["Ge", "4j", 0, 0.3733, 0.5], ["Ge", "8p", 0.1822, 0.2155, 0]]}}, "notes_on_the_results": {"notes": ["The relaxed crystal is itself among the listed phases, one from the Materials Project, and the Materials Project or the COD lists a sample in its space group.", "No moments survive from a start with parallel spins."]}, "run_times": {"relaxation_and_ground_state": ["The learned potential PET-OMat, first guess at the structure, which DFT may not use (25 atoms): 13 s on 4 vCPUs (AMD EPYC).", "Our DFT code, r²SCAN single point (25 atoms, 25 k-points, spin-polarised): 35 s on 4 vCPUs (AMD EPYC).", "Our DFT code, r²SCAN single point, 3 runs (25 atoms): from 9 s (80 k-points, light settings) to 18 s (160 k-points) on 16 vCPUs (AMD EPYC), summing to 43 s.", "Our DFT code, r²SCAN relaxation (25 atoms, 84 k-points, 5 steps): 24 s on 16 vCPUs (AMD EPYC).", "Our DFT code, r²SCAN single point with band energies (25 atoms, 96 k-points, bands at 112 k-points): 34 s on 16 vCPUs (AMD EPYC).", "Together these used 30 vCPU-minutes."]}}